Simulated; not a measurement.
{"formula": "CoBO3", "space_group": "R-3c", "property": "point defect", "of": {"defect": "Ge on B's site"}, "method": {"name": "DD-RSH-CAM supercell at one k-point, with the atoms held where r²SCAN left them after a search in PBEsol, and corrected for its size", "program": "VASP 6.6.1, with our DFT code for the band gap and the permittivities, and pydefect 0.10.1 for the correction", "known_error": "Seventeen donors' levels were 0.19 eV from measured ones on average, but the six deeper than 0.1 eV were 0.4 off and the worst 1.7."}, "notes": ["Charges from +1 to −1 were calculated, in a supercell of 110 atoms whose images lie 9.5 Å apart. There, at one mean-value k-point, away from Γ, VASP relaxed eight defect structures with PBEsol, and then, with r²SCAN, the best at each charge that the defect held. A relaxation stops, often at its first step in the second functional, once it is predicted to gain under 4 meV more in the first or 8 meV in the second, and that gain is counted. One that runs out of steps may have up to 50 meV left. The size correction (after Kumagai and Oba) uses a static permittivity of 8.8.", "The host's Co may turn high-spin beside a defect, which wasn't sought, so lower states may have been missed.", "The remaining notes are on the crystal's structure and ground state.", "The gap in r²SCAN is typically 20 to 30% too narrow, by our tests."], "caution": "Some of these results are doubtful; see the notes after them.", "structure": {"cell": {"a": 4.448, "c": 13.652}, "sites": [["Co", "6b", 0, 0, 0], ["B", "6a", 0, 0, 0.25], ["O", "18e", 0.3086, 0, 0.25]], "relaxed_in": "r²SCAN", "starting_structure": "a calculated one from the Open Quantum Materials Database"}, "values": {"stable_charges": null, "transition_levels": null}, "ground_state": {"method": "r²SCAN", "program": "our DFT code", "energy_above_hull_meV_per_atom": 42, "magnetic_order": "none"}, "notes_on_the_results": {"notes": ["VASP then ran DD-RSH-CAM on two of the defect's structures and on the perfect cell, with the atoms held. Those are the states that were stable in r²SCAN or might become so, and the hybrid hasn't tested any other charge. The valence-band top is the perfect cell's highest level, moved by r²SCAN's step from its k-point to the true top, and the gap of 5.1 eV is DD-RSH-CAM's by our DFT code. DD-RSH-CAM's share of exact exchange falls from 100% at short range to 15% at long range, which is the inverse of the crystal's electronic permittivity, and is half way between at 0.3 Å. Where a band edge is made of d levels whose shell isn't full, DD-RSH-CAM's gap can be far too wide: by 1 to 3 eV in the monoxides from MnO to NiO (Liu et al., 2020, J. Phys.: Condens. Matter 32, 015502). In our tests it is 0.7 eV too wide in TiO₂, whose shell is empty, and in LiCoO₂, whose cobalt has no moment, it is 6.5 eV where HSE06 gives 4.2.", "Its levels in DD-RSH-CAM aren't settled, since not every run finished soundly.", "Counting from the valence-band top, the study from r²SCAN's energies, in HSE06's gap of 3.3 eV, has (+1/0) at 1.56 eV. That puts (+1/0) 1.70 eV below HSE06's conduction-band bottom.", "These further numbers aren't settled. DD-RSH-CAM has only a state at a charge of +1, and so no level."]}, "run_times": {"this_property": ["Our DFT code, r²SCAN DFPT permittivity and Born charges with their ground state (10 atoms, 320 k-points, further k-points of its own for the field's response): 21 s on 16 vCPUs (Intel Xeon).", "Our DFT code, RPA@r²SCAN dielectric matrix at one q-point with its ground state (10 atoms, 9 k-points, 700 empty bands, 150 eV screening cutoff): 9 s on 4 vCPUs (Intel Xeon).", "Our DFT code, DD-RSH-CAM single point (10 atoms, 200 k-points): 31 s on 16 vCPUs (Intel Xeon).", "Our DFT code, DD-RSH-CAM's screened stand-in single point with band energies (10 atoms, 200 k-points, bands at 2 k-points): 43 s on 16 vCPUs (Intel Xeon).", "Our DFT code, r²SCAN single point (10 atoms, 100 k-points): 5 s on 4 vCPUs (Intel Xeon).", "Our DFT code, HSE06 single point with band energies (10 atoms, 200 k-points, bands at 2 k-points): 50 s on 16 vCPUs (Intel Xeon).", "Our DFT code, r²SCAN single point with band energies (10 atoms, 245 k-points, bands at 4 k-points): 5 s on 4 vCPUs (Intel Xeon).", "Our DFT code, r²SCAN DFPT Γ-point phonons, permittivity and Born charges with their ground state (10 atoms, 320 k-points, further k-points of its own for the field's response): 26 s on 16 vCPUs (Intel Xeon).", "pydefect, finite-size charge corrections, 7 runs: 2 to 3 s each on 4 vCPUs, summing to 17 s.", "Its runs, timed or not, include those on the perfect crystal, and the semilocal search for the defect's structures."]}}